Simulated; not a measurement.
{"formula": "TmNiBi", "space_group": "F-43m", "property": "quasiparticle band gap", "method": {"name": "G₀W₀ from HSE06 with our DFT code's correction for the incomplete basis, without phonons or spin–orbit coupling, but for the values that name the coupling", "program": "Our DFT code, with the basis correction from", "known_error": "In our tests on 5 compounds of Fe, Co or Ni, G₀W₀ from HSE06 with the basis correction and the self-energy's diagonal alone missed 4 measured band gaps by 0.8 eV on average (by 83% in the median) and by 1.8 at worst, and was always too wide. It lay 0.32 eV above one measured optical gap (119%), which an exciton can lower. Spin–orbit coupling was left out of those tests. We have no test on a narrow gap among heavy atoms without spin–orbit coupling. In our tests on nine simple compounds of Tl, Pb or Bi, with an extrapolated basis, G₀W₀ from r²SCAN was 0.7 eV too wide on average without that coupling."}, "notes": ["If the gap lies between d levels of Ni, it is among the least sure in GW, and can change by over 0.5 eV with the functional that GW starts from.", "Spin–orbit coupling on Bi can narrow the gap by tenths of an eV or more where its p or d states form a band edge, above all a degenerate one.", "The remaining notes are on the crystal's structure and ground state.", "Tm is calculated as trivalent, with its 4f electrons held in the core, so their moment and levels are left out. Its PAW file is pslibrary's, regenerated with an added f projector that was set by agreement with VASP.", "Tm's empty 4f level may really lie below the conduction band, and narrow the gap.", "The ground state's values with spin–orbit coupling are our DFT code's without it, plus the changes that VASP finds in r²SCAN, since our DFT code can't add it with our PAW files that hold 4f electrons in the core."], "caution": "Some of these results are doubtful; see the notes after them.", "values": {"band_gap_eV": 0.48, "gap_type": "indirect", "valence_top_at": "Γ", "conduction_bottom_at": "X", "least_direct_gap_eV": 0.89, "least_direct_gap_at": "Γ", "numerical_error_eV": 0.25, "quasiparticle_weight_at_valence_top": 0.79, "quasiparticle_weight_at_conduction_bottom": 0.75, "gap_between_the_same_states_in_HSE06_eV": 0.26, "gap_between_the_same_states_with_bare_exchange_eV": 2.3, "band_gap_with_spin_orbit_eV": 0.43, "least_direct_gap_with_spin_orbit_eV": 0.87}, "structure": {"cell": {"a": 6.37}, "sites": [["Tm", "4a", 0, 0, 0], ["Ni", "4c", 0.25, 0.25, 0.25], ["Bi", "4b", 0.5, 0.5, 0.5]], "relaxed_in": "r²SCAN", "starting_structure": "a calculated one from the Materials Project"}, "ground_state": {"method": "r²SCAN", "program": "our DFT code", "energy_above_hull_meV_per_atom": 0, "band_gap_eV": 0.26, "band_gap_with_spin_orbit_eV": 0.21, "magnetic_order_without_4f_moments": "none"}, "notes_on_the_results": {"notes": ["On 216 k-points, with the screening and the empty bands cut off at 100 eV, G₀W₀'s gap is an unconverged 0.73 eV between the final edge states. Extrapolating the mesh, from 64 and 216 points, changes that by +0.03 eV. Our DFT code's own correction for the incomplete basis, taken from two further runs on that finer mesh, one without it and one with it and with the program's own choice of bands and screening cutoff, changes it by −0.28 eV. The numerical error is about ±0.25 eV, mostly from the basis. The basis's share of that error isn't measured for this crystal, but is taken as 40% of the correction, and at least 0.25 eV.", "A gap as narrow as HSE06's screens too strongly, and one step of GW from it is unreliable.", "The compact d levels of Ni converge very slowly with the basis in GW, so where they form a band edge, the gap rests on our DFT code's correction for that basis, and may be off by a few tenths of an eV.", "The 4f electrons of Tm are held in the core, so this is the gap between the other bands, and any 4f level inside it is missed.", "The gap with spin–orbit coupling is G₀W₀'s, less the 0.05 eV that the coupling takes from the gap in VASP's r²SCAN on this structure. That is only an estimate, and may be too wide, since VASP's band edges weren't searched for. The least direct gap with it is estimated in the same way. The coupling can't be added in our DFT code, since our PAW files with 4f electrons in the core are only scalar-relativistic.", "The coupling changes the ground state's gap by at most a third, and on average narrows its direct gaps by under a third of the least one, so the bands are taken not to be inverted by it.", "As is usual, this G₀W₀ takes only the self-energy's diagonal, and linearises the quasiparticle equation. The weights Z are from the runs without the basis correction.", "Our DFT code gives the quasiparticle levels and their correction for the basis, and our own scripts extrapolate them in k-points and interpolate them onto a denser mesh of k-points.", "The remaining notes are on the crystal's structure and ground state.", "The ground state's band edges weren't searched for again with spin–orbit coupling, so its gap with that may be too wide."]}, "run_times": {"this_property": ["Our DFT code, G₀W₀@HSE06 quasiparticle energies with their ground state, 2 runs (3 atoms, 169 bands, 100 eV screening cutoff): 32 s (4×4×4 k-mesh) and 80 s (6×6×6 k-mesh) on 4 vCPUs (Intel Xeon).", "Our DFT code, r²SCAN single point with band energies (3 atoms, 7×7×7 k-mesh, bands at 13 k-points): 6 s on 4 vCPUs (Intel Xeon).", "Our DFT code, G₀W₀@HSE06 quasiparticle energies without the basis correction, with their ground state (3 atoms, 6×6×6 k-mesh, 169 bands, 100 eV screening cutoff): 41 s on 4 vCPUs (Intel Xeon).", "Our DFT code, G₀W₀@HSE06 quasiparticle energies with the basis correction, with their ground state (3 atoms, 6×6×6 k-mesh, 120 bands, 100 eV screening cutoff): 40 s on 4 vCPUs (Intel Xeon).", "Together these used 13 vCPU-minutes."]}}